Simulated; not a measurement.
{"material": "amorphous Ba₃₇Pb₂₃Te₄₀ oxide", "family": "optical oxide films and glasses", "design": {"base": "Pb", "second": "Te", "second_percent": 40, "third": "Ba", "third_percent": 37, "fourth": null, "fourth_percent": 0}, "nominal_atomic_percent": {"Ba": 15.42, "O": 58.33, "Pb": 9.58, "Te": 16.67}, "method": "One cell of this glass, which learned potentials quenched from the melt and DFT then relaxed. One cell's values scatter about the glass's. Springs kept the hot anions from pairing. So fast a quench leaves more disorder than a real glass has, and the composition may really crystallise or unmix. VASP then calculated the cells in r²SCAN+rVV10 at one k-point, without spin. A cell counts as relaxed if no force is over 0.15 eV/Å. A learned potential proposes how the ions follow a strain or a field, and directions in which it slides are pinned. That can leave one cell's modulus a fifth too high. The moduli are Voigt's averages, an upper bound. Neighbours are counted within 1.32 times the cation's usual distance to its three nearest anions, and their means are over the cations. The mean bond length averages each kind of bond's median. The formation energy is from the elements' crystals and molecules, whose runs had their own cutoff and k-meshes, with no correction. The electrons' responses are plain r²SCAN's. The spectrum is of independent electrons on a finer mesh, with the empty bands raised by HSE06's shift. Tauc's line is fitted where α is 30,000 to 200,000 per cm, and no gap is given where it ends well below the cells' lowest transitions. The index is at 633 nm, from ε∞ in a finite field, with that spectrum's dispersion.", "check_against_measurements": {"summary": "Against measurements on dense films and bulk glasses of oxides and oxynitrides, this method's mean error, and its root-mean-square error in a change, were: density 1% low and 5% (45 cases); Young's modulus 18% low and 21% (29 cases); index 1% high and 3% (34 cases); dielectric constant κ 3% low and 37% (76 cases); Tauc gap 13% low and 23% (31 cases, and 1 with no value). Over amorphous materials of all sorts, they were 1% high and 2% for 50 bond lengths, and 1% high and 13% for 53 coordination numbers. No formation energy or thermal conductivity was compared.", "properties": {"density": {"bar": "met", "least_change_taken_as_resolved": "12%"}, "Young's modulus": {"bar": "missed, with an error in a change of 21% (23% among films), against a bar of 11% and 64% for predicting no change", "least_change_taken_as_resolved": "26%"}, "refractive index": {"bar": "missed, with an error in a change of 4.1% among films, against a bar of 3.5% and 19% for predicting no change", "least_change_taken_as_resolved": "7%"}, "dielectric constant κ": {"bar": "missed, with an error in a change of 37% (45% among films), against a bar of 15% and 90% for predicting no change", "least_change_taken_as_resolved": "57%"}, "Tauc gap": {"bar": "missed, with an error in a change of 23%, against a bar of 9% and 39% for predicting no change", "least_change_taken_as_resolved": "26%"}, "mean bond length": {"bar": "missed, with an error in a change of 2.7% among films, against a bar of 2% and 22% for predicting no change", "least_change_taken_as_resolved": "4%"}, "mean coordination number": {"bar": "missed, with an error in a change of 13% (15% among films), against a bar of 10% and 69% for predicting no change", "least_change_taken_as_resolved": "17%"}}}, "atoms_in_the_cell": {"Ba": 16, "O": 60, "Pb": 10, "Te": 17}, "density_g_per_cm3": 6.142, "youngs_modulus_gpa": 36.968, "mean_coordination": 5.047, "mean_bond_length_angstrom": 2.453, "formation_energy_ev_per_atom": -1.873, "static_dielectric_constant": 16.115, "refractive_index": 2.052, "tauc_gap_ev": 3.266, "bulk_modulus_gpa": 33.646, "shear_modulus_gpa": 14.036, "electronic_dielectric_constant": 3.967, "hse06_gap_between_levels_at_gamma_ev": 3.526, "failures": [], "structure_from_the_learned_potential": {"cubic_cell_side_angstrom": 12.738, "positions_angstrom": {"Ba": [[4.586, 12.632, 11.931], [7.798, 1.442, 12.242], [11.94, 3.717, 6.958], [11.472, 3.092, 11.018], [2.748, 0.059, 2.43], [9.055, 11.129, 5.209], [2.647, 2.188, 9.309], [0.051, 10.442, 4.603], [0.438, 6.733, 4.93], [9.882, 10.904, 11.911], [5.349, 5.563, 10.553], [6.637, 8.245, 7.001], [5.002, 12.526, 5.939], [0.271, 9.475, 0.935], [5.65, 3.009, 2.538], [4.933, 4.907, 6.361]], "O": [[4.711, 10.108, 10.973], [1.228, 2.356, 12.03], [4.663, 7.055, 7.816], [5.483, 7.807, 12.024], [6.683, 6.398, 4.601], [9.082, 8.897, 4.013], [4.365, 8.34, 2.536], [3.375, 6.972, 5.397], [6.685, 3.945, 8.821], [4.92, 5.503, 1.959], [1.579, 12.729, 4.966], [3.189, 4.606, 8.456], [7.921, 6.701, 8.904], [1.647, 7.101, 0.432], [3.983, 1.594, 4.182], [9.106, 12.574, 1.217], [0.573, 4.088, 9.398], [11.167, 9.492, 6.447], [1.611, 2.403, 2.942], [0.024, 5.495, 2.122], [6.048, 0.562, 1.306], [0.032, 10.594, 11.228], [2.274, 12.389, 10.325], [3.725, 2.075, 0.659], [9.672, 3.266, 0.326], [2.001, 11.659, 0.185], [10.816, 12.012, 3.587], [2.866, 12.566, 7.514], [9.948, 2.57, 5.162], [9.969, 9.448, 1.3], [3.548, 4.219, 4.13], [12.21, 12.714, 9.106], [1.725, 9.031, 5.775], [5.359, 1.968, 10.39], [5.391, 12.045, 8.784], [7.09, 11.577, 11.187], [0.899, 5.876, 7.311], [7.218, 3.507, 5.016], [3.322, 4.119, 11.352], [5.012, 2.139, 7.49], [11.82, 8.473, 3.198], [10.194, 10.926, 9.329], [7.651, 0.675, 4.84], [7.964, 4.665, 2.206], [4.627, 11.145, 3.529], [10.637, 2.287, 8.728], [9.723, 5.11, 10.468], [9.917, 0.642, 10.78], [11.863, 11.96, 0.95], [6.898, 9.595, 9.334], [7.08, 4.112, 12.341], [7.208, 10.959, 6.985], [11.575, 7.293, 0.163], [10.885, 7.883, 8.804], [2.121, 10.043, 2.88], [4.294, 9.586, 6.757], [10.855, 6.542, 6.232], [0.963, 1.814, 7.156], [5.726, 10.296, 0.592], [0.507, 4.134, 4.737]], "Pb": [[3.538, 10.667, 8.956], [6.413, 7.021, 2.409], [6.764, 11.539, 2.233], [8.555, 5.308, 4.387], [3.75, 8.866, 0.183], [9.361, 7.303, 10.495], [8.836, 4.772, 8.474], [3.079, 6.083, 2.836], [12.264, 3.418, 2.99], [12.222, 10.241, 8.919]], "Te": [[1.665, 5.57, 8.978], [2.468, 2.735, 4.634], [3.644, 9.525, 3.891], [2.523, 3.419, 0.149], [7.209, 11.405, 8.884], [10.35, 0.368, 8.939], [8.62, 4.817, 0.396], [1.132, 0.005, 6.808], [10.75, 0.287, 2.02], [0.845, 12.313, 11.571], [10.05, 8.132, 2.599], [8.272, 2.141, 5.834], [6.466, 9.612, 11.603], [6.332, 2.066, 8.803], [0.149, 5.989, 0.292], [10.134, 8.039, 7.071], [3.092, 8.067, 6.951]]}}, "structure_relaxed_by_dft": {"cubic_cell_side_angstrom": 12.6, "positions_angstrom": {"Ba": [[4.588, 12.513, 11.896], [7.906, 1.275, 12.196], [11.813, 3.833, 6.839], [11.392, 2.851, 10.9], [2.367, 12.585, 2.436], [9.139, 11.112, 5.564], [2.542, 2.122, 9.119], [12.517, 10.353, 4.314], [0.442, 6.864, 5.011], [9.817, 10.671, 11.474], [5.047, 5.083, 11.134], [6.634, 8.264, 6.822], [4.896, 12.409, 5.884], [0.241, 9.159, 0.845], [5.571, 2.87, 2.559], [4.77, 4.914, 6.325]], "O": [[4.708, 9.977, 10.84], [0.797, 2.203, 0.006], [4.531, 7.143, 7.691], [5.474, 7.676, 11.892], [6.435, 6.318, 4.438], [9.037, 9.09, 4.001], [4.194, 7.944, 2.284], [3.209, 7.037, 5.341], [6.513, 4.132, 8.892], [4.73, 5.254, 1.477], [1.194, 0.041, 4.854], [3.255, 4.621, 8.654], [8.625, 6.857, 8.268], [1.599, 6.807, 0.156], [3.741, 1.577, 4.165], [9.654, 12.387, 0.876], [0.538, 4.069, 9.29], [11.585, 9.042, 6.437], [1.431, 2.487, 2.909], [12.162, 5.525, 1.637], [6.158, 0.522, 1.363], [0.004, 10.458, 11.114], [2.278, 12.316, 10.247], [3.538, 1.905, 0.815], [9.736, 3.148, 0.401], [2.131, 11.33, 0.102], [10.455, 12.044, 3.683], [2.689, 12.451, 7.336], [9.778, 2.664, 5.096], [9.931, 9.316, 1.178], [3.521, 4.239, 4.015], [12.258, 0.454, 9.284], [2.129, 9.473, 5.332], [5.173, 2.143, 10.392], [5.304, 12.027, 8.808], [7.046, 11.457, 11.082], [1.132, 5.895, 7.308], [7.045, 3.489, 5.077], [2.807, 3.763, 11.375], [4.929, 2.236, 7.492], [11.598, 8.223, 3.112], [10.429, 10.888, 8.81], [7.526, 0.682, 4.81], [7.972, 4.396, 2.284], [4.34, 11.106, 3.5], [10.36, 2.405, 8.557], [9.645, 4.987, 10.378], [9.707, 0.522, 10.409], [12.338, 11.674, 1.719], [6.923, 9.512, 9.238], [7.121, 3.884, 12.324], [7.041, 10.929, 6.946], [11.514, 7.21, 11.998], [11.031, 7.908, 8.848], [2.099, 9.645, 2.71], [4.399, 9.627, 6.677], [10.729, 6.325, 6.395], [0.823, 1.851, 6.978], [5.627, 10.113, 0.639], [0.438, 4.375, 4.585]], "Pb": [[3.476, 10.631, 8.923], [6.175, 6.853, 2.157], [6.558, 11.31, 2.397], [8.356, 5.292, 4.39], [3.608, 8.748, 0.147], [9.51, 7.164, 10.501], [8.798, 4.582, 8.387], [2.901, 5.954, 2.479], [11.9, 3.573, 2.936], [12.348, 9.856, 8.617]], "Te": [[1.682, 5.543, 9.041], [2.347, 2.846, 4.55], [3.564, 9.338, 3.871], [2.272, 3.242, 0.487], [7.105, 11.354, 8.856], [10.467, 0.445, 8.677], [8.632, 4.641, 0.517], [0.934, 0.034, 6.705], [10.958, 0.286, 2.11], [0.885, 12.099, 11.51], [9.792, 8.123, 2.593], [8.154, 2.13, 5.815], [6.396, 9.433, 11.536], [6.206, 2.251, 8.847], [0.055, 5.801, 12.45], [10.101, 7.9, 7.156], [3.136, 8.177, 6.858]]}}, "run_times": ["melt and quench on the learned potential PET-MAD-S 1.6 (with VASP's single points, to correct its pressure), 6 runs (99 to 103 atoms): 9,876 to 20,886 s each on 4 vCPUs (AMD EPYC).", "r²SCAN+rVV10 relaxation in VASP, 6 runs (99 to 103 atoms): 891 to 5,256 s each on 16 vCPUs (AMD EPYC, Intel Xeon).", "r²SCAN response to a field in VASP, 4 runs (99 to 103 atoms): 1,774 to 4,407 s each on 16 vCPUs (AMD EPYC, Intel Xeon).", "r²SCAN+rVV10 force constants in VASP, 4 runs (99 to 103 atoms): 548 to 1,411 s each on 16 vCPUs (AMD EPYC, Intel Xeon).", "r²SCAN+rVV10 elastic constants in VASP, 6 runs (99 to 103 atoms): 931 to 4,022 s each on 16 vCPUs (AMD EPYC, Intel Xeon).", "HSE06 levels in VASP, 4 runs (99 to 103 atoms): 317 to 628 s each on 16 vCPUs (AMD EPYC, Intel Xeon).", "r²SCAN optical spectrum in VASP, 4 runs (99 to 103 atoms): 808 to 1,559 s each on 16 vCPUs (AMD EPYC, Intel Xeon).", "r²SCAN response to a field in VASP (again, by damped steps, as the Born charges had missed their sum rule) (103 atoms): 3,589 s on 16 vCPUs (AMD EPYC)."]}